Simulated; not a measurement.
{"formula": "KGa3Br8", "space_group": "C2/m", "property": "effective masses", "method": {"name": "r²SCAN+rVV10 without spin–orbit coupling or phonons, as the bare bands' conductivity masses, averaged over each edge's carriers at 300 K", "program": "The DFT code and BoltzTraP2 26.3.1", "known_error": "We have no test on bands as narrow as its holes', whose masses depend strongly on the functional, and whose real carriers often hop as small polarons, while in our tests the electrons' masses of 12 semiconductors were 8% off HSE06's."}, "notes": ["A carrier's mass is the harmonic mean over directions.", "The distance to the next band is the least at one k-point, among the states within 0.1 eV of the edge.", "Coordinates of k are in the reciprocal axes of the conventional cell.", "The remaining notes are on the crystal's structure and ground state.", "The gap of a halide in r²SCAN+rVV10 is typically 25 to 35% too narrow, by our tests."], "caution": "The crystal's structure or ground state is in some doubt; see the notes after the results.", "values": {"electron_mass_mₑ": 1.4, "electron_masses_by_direction_mₑ": {"along b": 0.7, "at 16° from [101]": 1.8, "at 17° from [10−1]": 5.7}, "electron_density_of_states_mass_mₑ": 2.7, "effective_density_of_conduction_states_at_300_K_per_cm3": 1.1e+20, "conduction_bottom_at": "near k = (0.27, 0, 0.13)", "distance_to_the_next_conduction_band_eV": 0.13, "hole_mass_mₑ": 3.9, "hole_masses_by_direction_mₑ": {"along b": 2.7, "at 13° from [101]": 3.1, "at 14° from [10−1]": 13}, "hole_density_of_states_mass_mₑ": 8.9, "effective_density_of_valence_states_at_300_K_per_cm3": 6.6e+20, "valence_top_at": "near k = (0.08, 0.25, 0.42)", "distance_to_the_next_valence_band_eV": 0.43}, "structure": {"cell": {"a": 10.529, "b": 7.582, "c": 10.308, "beta": 92.72}, "sites": [["K", "2a", 0, 0, 0], ["Ga", "2c", 0, 0, 0.5], ["Ga", "4i", 0.4188, 0, 0.7421], ["Br", "4i", 0.2974, 0, 0.5476], ["Br", "4i", 0.3151, 0, 0.937], ["Br", "8j", 0.0503, 0.2493, 0.743]], "relaxed_in": "r²SCAN+rVV10", "starting_structure": "a calculated one from the Alexandria database"}, "ground_state": {"method": "r²SCAN+rVV10", "program": "dft", "energy_above_hull_meV_per_atom": 48, "magnetic_order": "none"}, "notes_on_the_results": {"notes": ["The remaining notes are on the crystal's structure and ground state.", "The crystal's relaxation moved far from the starting structure."]}, "run_times": {"this_property": ["r²SCAN+rVV10 single point with band energies, 5 runs (12 atoms, 30 k-points): from 6 s (bands at 42 k-points) to 29 s (bands at 254 k-points) on 16 vCPUs (Intel Xeon), summing to 88 s.", "r²SCAN+rVV10 single point with band energies (12 atoms, 30 k-points, bands at 2 k-points): 12 s on 4 vCPUs (Intel Xeon).", "BoltzTraP2, band interpolation and Boltzmann transport (12 atoms, 3 bands, 534 irreducible k-points): 3 s on 4 vCPUs (Intel Xeon).", "Together these used 24 vCPU-minutes."]}}